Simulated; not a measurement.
{"property": "capture of carriers at a defect's level", "host": "polar orthorhombic HfO₂", "formula": "HfO2", "space_group": "Pca2_1", "defect": "C on a site of O", "symbol": "C_O", "level": "(+5/+4)", "lies_on": "site 2 of O's 2 kinds (4 Hf at a mean 2.18 Å in the crystal)", "series": ["Capture at the levels of C_O in polar orthorhombic HfO₂", "Capture at the (+5/+4) level of C_O in polar orthorhombic HfO₂, alone and with a neighbouring defect", "Capture at the (+5/+4) level of defects on a site of O in polar orthorhombic HfO₂", "Capture at the (+5/+4) level of C on an anion's site, in several hosts"], "method": "Every value is calculated by DFT, and not measured, in our plane-wave PAW DFT code. Each is under its method's name: the screened hybrid HSE06; DD-r²SCAN, which is r²SCAN with a share of 1/ε∞ = 0.212 of unscreened exact exchange; the middle-range hybrid HISS; or plain r²SCAN, whose gap is too narrow. The cell has 144 sites, on r²SCAN's lattice, with one mean-value k-point and smooth cutoffs centred on 510 eV (HSE06 and HISS) and 540 eV (DD-r²SCAN and r²SCAN). Each charge's start came from a search of many sites, shapes and spins in r²SCAN and HSE06, on an earlier build. HSE06 relaxed those starts. To find two states that a downhill path joins, one charge's structure is then given the other charge and relaxed. Each method relaxed both states at those spins, and followed each along the line through the minima, with closed shells kept unpolarised. Lower electronic states were searched for at both minima's structures, and not at the other points. The points take a looser SCF tolerance than the default, which moved a test's energy by under 0.2 meV. Where the carrier leaves its orbital on the defect, the difference of the two curves is extended as a straight line. Levels have Kumagai and Oba's correction (Phys. Rev. B 89, 195205), and count from that method's own band edges. The ions beyond the cell are added, as a second vibration that a point charge displaces, to the relaxation energies, Huang–Rhys factors, light, barriers and cross-sections. Cross-sections follow Alkauskas, Yan and Van de Walle (Phys. Rev. B 90, 075202), on each method's anharmonic curves. All take HSE06's electron–phonon coupling with the bands within 26 meV of the edge, uncorrected for the cell's charge, and a point charge's Sommerfeld factor at HSE06's harmonic mean mass. That analysis is by our own code. There is no spin–orbit coupling, dispersion term, vibrational entropy or narrowing of the gap by vibrations.", "lab_check": {"result": "This kind missed most of the marks that were set before it was compared with measurements. Only its levels passed. The figures are HSE06's, mostly for Si, Ge and GaN, and no gate oxide or silicon nitride was checked.", "levels": "Passed in HSE06 and DD-r²SCAN, and missed in the other two. 55 of 57 were found, and missed by 0.13 eV on average (10% of the gap), and by up to 0.67. DD-r²SCAN's missed by 0.13, HISS's by 0.18 and r²SCAN's by 0.28. Differences within a host missed by 0.14 eV, which is 90% of their mean size, though those over 0.2 eV had the right sign in 93% of pairs. The only three in oxides (Ga₂O₃ and ZnO) were all about 0.4 eV too shallow (34 to 71% of their depth). HSE06's gaps of GaN and AlN are 8% too narrow, and the other hybrids' 5 to 16% too wide. Oxides' gaps may be further off.", "relaxation_energies": "Missed. 20 were too large by 0.17 eV on average (53% of the measured mean), as an offset and not a factor, and the other hybrids' were larger still. In GaN about 0.07 eV of that comes from how the measured ones are defined. Changes within a host were good to 28%, and those over 0.1 eV had the right sign in 96% of pairs. Ten phonon energies were 37% too low, largely as they leave out the ions beyond the cell.", "light": "Missed. All 16 energies were too low, by 0.45 eV on average (17%; DD-r²SCAN's missed by 12% and HISS's by 11%) and by up to 1.3 in ZnO, though changes over 0.2 eV within a host all had the right sign. Ten widths in GaN were within 11% on average, but their order was unreliable.", "cross_sections": "Missed badly. 30 of 44 got a value. The 16 that release under three times their relaxation energy were off by a median factor of 10, and by up to 10⁵. The other 14 were off by a median factor of about 6,000, and by up to 10¹⁰ or more, nearly all too low, as were all 7 at attractive centres.", "barriers": "Missed. The cross-sections' own had a value for only 11, which missed by 0.02 eV on average, or as much as their size. Of the 16 classical barriers on the curves, 8 were under 0.1 eV, and the rest were 0.12 to 2.3 eV. So a high barrier or a small cross-section here doesn't show that the real capture is slow."}, "known_error": "A random sample, of 69 levels of 25 defects, was repeated in HSE06 in a cell about twice as large, at one k-point. In gaps over 2 eV the levels moved by 0.3% of the gap on average, the relaxation energies by 1.5% of their mean and the barriers by 5% of theirs. In narrower gaps those were 1.3%, 7% and 27%, the last mostly in a few cases. Cross-sections typically moved under twofold, but at worst by over 10⁵ (in Ge). By the later, fuller set of those repeats, about one in nine distances between the minima, and one in seven Huang–Rhys factors, moved by 10% or more. Searching 26 crossings in all coordinates changed their barriers by about 20% of their mean, and lowered 5 by over 0.1 eV. In a small cell, VASP's HSE06 repeated 172 sums of the two relaxation energies to 0.3% of their mean in the wider gaps, and to 0.5% in the narrower. In one more it ended in another electronic state, and was 55% higher. A barrier that rests on an extended curve is rough. Searching 61 defects again, with three times the random moves, found a lower state at 7 of their 183 stable charges (4%).", "definitions": "Q is the mass-weighted distance along the straight line from the higher charge's minimum (x = 0) to the lower's (x = 1). A charge's relaxation energy is its energy at the other's structure above its own minimum. Its phonon energy is from the cell's curvature along Q about that minimum, and its Huang–Rhys factor counts the phonons in its relaxation. A barrier on the curves is the least classical energy at which the two states meet, with the carrier at its band's edge. Tunnelling or a crossing off the line can make a real activation energy far lower, and a repulsive centre's field adds to it. Marcus's is (released − λ)²/4λ, for the mean relaxation energy λ, where the two are within twofold. A capture is inverted if it releases more than the final charge's relaxation energy. Light's energies are vertical ones, between the level and that band's edge. They're given where they lie in the gap and both charges keep the carrier on the defect, and don't show that it glows. A width is at half height, for a Gaussian. It takes one vibration along the line for all those in the cell, and so is narrower than they would give wherever soft and stiff ones both take part. A cross-section is for direct capture by many phonons alone, into one final structure, and is the coefficient over √(3kT/m), with the density-of-states mass. It leaves out capture through excited or hydrogen-like states, other vibrations, Auger capture and light, so a real one can be far larger. The carrier is taken to be in its band, though many oxides trap holes by themselves. A host's atom between the sites, with an empty site beside it, has sometimes just swung aside by about 1 Å, with its bonds whole. A small v is a vacancy.", "notes_with_values_in_HSE06_unless_they_name_another_method": ["Some of these results are doubtful; see the notes after them."], "band_gap_eV": {"HSE06": 6.09, "DD-r²SCAN": 6.88, "HISS": 6.97, "r²SCAN": 4.94}, "level_above_valence_band_eV": {"HSE06": 1.63, "DD-r²SCAN": 2.01, "HISS": 2.17, "r²SCAN": 0.83}, "distance_between_the_minima_u½Å": {"HSE06": 2.54, "DD-r²SCAN": 2.54, "HISS": 2.53, "r²SCAN": 2.55}, "longest_move_of_an_atom_Å": {"HSE06": 0.21, "DD-r²SCAN": 0.21, "HISS": 0.21, "r²SCAN": 0.22}, "part_of_each_relaxation_energy_from_ions_beyond_the_cell_eV": 0.29, "states": [{"charge": 5, "net_spin_μB": 1, "structure_in_HSE06": "One O lies between the sites, with 1 C at 1.33 Å, 2 Hf at 2.16 to 2.31 Å and 4 O at 2.24 to 2.77 Å. One C lies between the sites, with 3 O at 1.33 to 1.35 Å and 3 Hf at 2.36 to 2.70 Å. A 4-fold site of O is empty, 1.30 Å from the O and 2.50 Å from the C. A 4-fold site of O is empty, 1.37 Å from the O and 1.58 Å from the C. The two empty sites are 2.54 Å apart. Those two atoms are 1.33 Å apart. Of the host's other atoms, these have drawn together: Hf–O from 3.25 to 2.41 Å and Hf–O from 3.25 to 2.47 Å.", "relaxation_energy_eV": {"HSE06": 1.56, "DD-r²SCAN": 1.64, "HISS": 1.71, "r²SCAN": 1.39}, "phonon_energy_meV": {"HSE06": 40, "DD-r²SCAN": 41, "HISS": 42, "r²SCAN": 39}, "Huang_Rhys_factor": {"HSE06": 35.0, "DD-r²SCAN": 36.0, "HISS": 37.0, "r²SCAN": 32.0}}, {"charge": 4, "net_spin_μB": 0, "structure_in_HSE06": "One C lies between the sites, with 3 O at 1.41 to 1.45 Å and 3 Hf at 2.19 to 2.77 Å. A 4-fold site of O is empty, 1.14 Å from the O and 2.51 Å from the C. A 4-fold site of O is empty, 1.58 Å from the O and 1.45 Å from the C. The two empty sites are 2.54 Å apart. Those two atoms are 1.41 Å apart. Of the host's other atoms, these have drawn together: Hf–O from 3.25 to 2.51 Å and Hf–O from 3.25 to 2.49 Å.", "relaxation_energy_eV": {"HSE06": 1.67, "DD-r²SCAN": 1.73, "HISS": 1.79, "r²SCAN": 1.59}, "phonon_energy_meV": {"HSE06": 44, "DD-r²SCAN": 45, "HISS": 47, "r²SCAN": 43}, "Huang_Rhys_factor": {"HSE06": 35.0, "DD-r²SCAN": 35.0, "HISS": 36.0, "r²SCAN": 34.0}}], "electron_capture": {"reaction": "C_O(+5) + e⁻ → C_O(+4)", "centre": "attractive", "energy_released_eV": {"HSE06": 4.46, "DD-r²SCAN": 4.87, "HISS": 4.8, "r²SCAN": 4.11}, "barrier_rests_on_an_extended_curve_in": "r²SCAN", "Marcus's_barrier_eV": {"HSE06": 1.26, "DD-r²SCAN": 1.51, "HISS": 1.33, "r²SCAN": 1.15}, "emitted_light_eV": {"HSE06": 2.79, "DD-r²SCAN": 3.14, "HISS": 3.01, "r²SCAN": 2.52}, "its_width_at_0_K_eV": {"HSE06": 0.65, "DD-r²SCAN": 0.66, "HISS": 0.68, "r²SCAN": 0.62}, "absorbed_light_that_frees_the_carrier_eV": {"HSE06": 6.02, "DD-r²SCAN": 6.5, "HISS": 6.51}, "doubts_on_the_cross_section": "An attractive centre often captures much faster through its hydrogen-like states.", "direct_multiphonon_cross_section_at_300_K_cm²": {"HSE06": "under 1e-24", "DD-r²SCAN": "under 1e-24", "HISS": "under 1e-24", "r²SCAN": "under 1e-24"}, "in_HSE06": {"coupling_eV_per_u½Å": 0.028, "coupling_taken_at": "C_O(+4)", "Sommerfeld_factor_at_300_K": 50.0}}, "hole_capture": {"reaction": "C_O(+4) + h⁺ → C_O(+5)", "centre": "repulsive", "energy_released_eV": {"HSE06": 1.63, "DD-r²SCAN": 2.01, "HISS": 2.17, "r²SCAN": 0.83}, "barrier_on_the_curves_eV": {"HSE06": 0.0, "DD-r²SCAN": 0.03, "HISS": 0.04, "r²SCAN": 0.07}, "Marcus's_barrier_eV": {"HSE06": 0.0, "DD-r²SCAN": 0.02, "HISS": 0.02, "r²SCAN": 0.07}, "emitted_light_eV": {"HSE06": 0.07, "DD-r²SCAN": 0.37, "HISS": 0.46}, "absorbed_light_that_frees_the_carrier_eV": {"HSE06": 3.29, "DD-r²SCAN": 3.73, "HISS": 3.96, "r²SCAN": 2.42}, "doubts_on_the_cross_section": "A point charge overstates the repulsion of so heavy or weakly screened a carrier.", "direct_multiphonon_cross_section_at_300_K_cm²": {"HSE06": 3.5e-21, "DD-r²SCAN": 2e-21, "HISS": 1.5e-21, "r²SCAN": 2.6e-22}, "its_range_among_the_hybrids_in_decades": 0.4, "in_HSE06": {"coupling_eV_per_u½Å": 0.028, "coupling_taken_at": "C_O(+5)", "Sommerfeld_factor_at_300_K": 2.2e-07, "coefficient_at_300_K_cm³_per_s": 2.2e-14, "cross_section_cm²": {"150 K": 3.9e-23, "450 K": 2.7e-20}, "its_activation_energy_near_300_K_eV": 0.14}}, "agreement_between_methods": {"the_level_lies": {"in the gap's lower half": "HSE06, DD-r²SCAN, HISS and r²SCAN"}, "the_lower_barrier_on_the_curves_is": {"the hole's": "HSE06, DD-r²SCAN, HISS and r²SCAN"}, "the_electron's_capture_is": {"inverted": "HSE06, DD-r²SCAN, HISS and r²SCAN"}, "the_hole's_capture_is": {"inverted": "HSE06, DD-r²SCAN and HISS", "not inverted": "r²SCAN"}, "range_of_λ_among_the_hybrids_as_percent_of_its_mean": 8}, "atoms_in_HSE06": {"orbital_that_takes_the_carrier": "By Löwdin's projections at x = 0.5 and one k-point, which can make like atoms differ, it has 37% on C1 (mostly p), 17% on Hf4 (mostly d), 11% on O1 (mostly p), 9% on O2 (mostly p) and 9% on O3 (mostly p), and 1% on the half of the atoms that is furthest from the defect.", "bonds_and_near_distances_that_change_most_Å_from_+5_to_+4": ["Hf5–O1 3.015 → 2.763", "Hf4–C1 2.357 → 2.194", "Hf2–O10 2.413 → 2.511", "O3–C1 1.353 → 1.447", "Hf6–O3 2.390 → 2.302", "Hf7–O2 2.373 → 2.293"], "columns": "atom | place at x = 0, in Å from the defect's middle | move to x = 1, in Å | moments at x = 0 and 1, in μB | Bader charges likewise", "nearest_atoms": ["O1 | -0.03 0.09 0.21 | -0.04 -0.04 0.20 | 0.13 0.00 | -1.30 -1.31", "C1 | -0.36 -0.96 -0.54 | -0.03 0.12 -0.09 | 0.36 0.00 | 1.66 1.04", "O2 | -1.59 -1.51 -0.48 | -0.05 0.01 0.05 | 0.12 0.00 | -1.28 -1.28", "O3 | 0.61 -1.90 -0.59 | -0.03 -0.01 0.03 | 0.11 0.00 | -1.30 -1.28", "Hf1 | 2.04 -0.55 0.33 | -0.06 -0.02 0.01 | 0.02 0.00 | 2.72 2.73", "O4 | 0.16 0.51 3.69 | 0.01 -0.01 0.01 | 0.00 0.00 | -1.42 -1.42", "Hf2 | -1.18 2.08 0.39 | 0.02 -0.04 -0.01 | 0.01 0.00 | 2.77 2.78", "Hf3 | 1.37 1.92 -2.36 | 0.00 -0.01 -0.01 | 0.01 0.00 | 2.77 2.76", "O5 | 0.27 0.45 -3.44 | 0.01 0.01 -0.05 | 0.01 0.00 | -1.41 -1.41", "Hf4 | -1.42 -0.54 -2.60 | 0.06 0.00 0.03 | 0.16 0.00 | 2.67 2.65", "O6 | 0.66 2.66 -0.55 | 0.01 -0.01 -0.01 | 0.00 0.00 | -1.39 -1.39", "Hf5 | -1.36 -0.67 2.81 | 0.01 0.02 -0.05 | 0.00 0.00 | 2.78 2.79", "O7 | -0.25 2.73 2.06 | -0.01 -0.01 0.00 | 0.00 0.00 | -1.38 -1.39", "O8 | -2.43 0.76 -1.13 | -0.02 0.04 0.02 | 0.01 0.00 | -1.41 -1.41", "Hf6 | -0.99 -3.46 0.28 | 0.01 0.06 -0.01 | 0.01 0.00 | 2.77 2.78", "O9 | -0.36 -2.21 1.90 | -0.03 -0.06 0.10 | 0.01 0.00 | -1.38 -1.38", "Hf7 | -3.62 -0.48 0.22 | 0.01 -0.01 -0.02 | 0.00 0.00 | 2.79 2.79", "O10 | -2.79 3.28 1.74 | -0.03 0.03 0.04 | 0.00 0.00 | -1.40 -1.40"]}, "curves_in_HSE06": {"columns": "x | Q in u½Å | the cell's energy in eV above its own minimum, of C_O(+5) | of C_O(+4). Brackets mark a point that the curve leaves out, as one charge's electrons are changing their state there or before it, and a dash one that wasn't obtained.", "points": ["-1.63 | -4.15 | 2.529 | (6.198)", "-1.14 | -2.89 | 1.361 | 4.748", "-0.71 | -1.82 | 0.579 | 3.456", "-0.33 | -0.84 | 0.132 | 2.289", "0.00 | 0.00 | 0.000 | 1.374", "0.25 | 0.63 | 0.078 | 0.802", "0.50 | 1.27 | 0.317 | 0.367", "0.75 | 1.90 | 0.716 | 0.094", "1.00 | 2.54 | 1.267 | 0.000", "1.31 | 3.32 | 2.098 | 0.145", "1.62 | 4.12 | (2.849) | 0.601", "1.95 | 4.95 | – | 1.395", "2.30 | 5.84 | – | 2.590"]}, "host_crystal": {"primitive_cell_Å": ["0.0000 5.0301 0.0000", "0.0000 0.0000 5.0588", "5.2461 0.0000 0.0000"], "supercell_matrix": [[-2, 1, -1], [1, -2, -1], [-1, -2, 1]], "nearest_image_Å": 12.4, "means_over_directions_in_r²SCAN": {"optical_permittivity": 4.71, "static_permittivity": 21.6, "mean_longitudinal_optical_phonon_meV": 81}, "masses_of_one_band_and_valley_in_HSE06": {"electron": {"density_of_states": 1.9, "harmonic_mean": 1.8}, "hole": {"density_of_states": 3.5, "harmonic_mean": 1.9}}}, "notes_on_the_results": {"notes_with_values_in_HSE06_unless_they_name_another_method": ["In C_O(+5), C has left its site.", "C_O(+5) is never the lowest charge (a negative U), by at least 0.86 eV: +6 and +4 are equal at 2.48 eV from the valence band's edge.", "In C_O(+4), C has left its site.", "In HSE06, DD-r²SCAN, HISS and r²SCAN the charge correction of C_O(+5) is large or fits poorly, so the level is less sure.", "At charges of +5 and above the search for structures is much less sure in this polar host."]}, "run_times": ["HSE06 relaxation and search for lower electronic states in our DFT code, 3 runs (144 atoms): 31 to 39 s each on one H100.", "HSE06 in our DFT code: both charges' relaxations, the points of both curves, and the searches for lower electronic states (144 atoms): 221 s on one H100.", "HSE06 relaxation of the perfect supercell, and band edges in the primitive cell, in our DFT code (144 atoms): 20 s on one H200.", "HSE06 electron–phonon couplings with the band edges in our DFT code (144 atoms): 177 s on one H100.", "DD-r²SCAN in our DFT code: both charges' relaxations, the points of both curves, and the searches for lower electronic states (144 atoms): 262 s on one H100.", "DD-r²SCAN relaxation of the perfect supercell, and band edges in the primitive cell, in our DFT code (144 atoms): 23 s on one H200.", "HISS in our DFT code: both charges' relaxations, the points of both curves, and the searches for lower electronic states (144 atoms): 312 s on one H100.", "HISS relaxation of the perfect supercell, and band edges in the primitive cell, in our DFT code (144 atoms): 46 s on one H200.", "r²SCAN in our DFT code: both charges' relaxations, the points of both curves, and the searches for lower electronic states (144 atoms): 1,061 s on 32 vCPUs (AMD EPYC 9755).", "r²SCAN relaxation of the perfect supercell, and band edges in the primitive cell, in our DFT code (144 atoms): 34 s on 32 vCPUs (AMD EPYC)."]}